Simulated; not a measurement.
{"formula": "Mn3Pt", "space_group": "P-4m2", "property": "lattice thermal conductivity", "of": {"temperature_K": 300}, "method": {"name": "the phonons' Boltzmann equation with three-phonon, four-phonon and isotope scattering but none by electrons or spins, and wave-like tunnelling between branches, on forces from r²SCAN", "program": "The DFT code, phono3py 4.13 and FourPhonon 1.3, with our own scripts for the force constants", "known_error": "In our test on six metals, against the lattice's part in published calculations that have the electrons' scattering, three came within 15% and three were about 2 to 4 times too high, and four carbides and nitrides that we checked for their high values were 4 to 9 times too high."}, "notes": ["The conductivity is a mean over directions, for the perfect lattice as it is at 0 K, whether or not that survives to this temperature.", "The force constants were fitted to the forces in 90 randomly displaced supercells, without the long-range forces of Born charges, which need a gap.", "The forces are those of the antiferromagnetic state that was calculated, at 0 K. Heat that the spins carry is left out, and so is their scattering of phonons. That scattering would lower the lattice's part, above all where the spins are disordered.", "In r²SCAN the crystal has no gap, or one of under 0.1 eV. Heat that electrons carry, which is most of a good metal's, is left out, and so is their scattering of phonons. In our test, InAs, InSb and black phosphorus, whose calculated gaps are under 0.1 eV, came within 13% of their measured conductivities. Cu, TiC and θ-TaN came within 15% of the lattice's part in published calculations that have that scattering, but W was 4 times as high. Al was about 2 to 3.5 times as high as published even without it. TiN, HfN, TaC and NbC, which were checked for their high values, were 4 to 9 times as high as published lattice parts.", "The strongest bonds set the cubic forces' share, which says little of a loosely held atom.", "The carriers' medians are weighted by the heat that each mode carries, and that of the free path needn't be the product of the other two. These medians follow whichever modes still carry the heat, so more scattering can raise them.", "Branches are counted from the lowest at each wavevector.", "The phonons' mesh has 3,375 wavevectors, and a listed mode's share of the heat is that of all its equivalent wavevectors together. The modes nearest Γ also stand for the longer waves that the mesh misses, so their shares, and those of the lowest frequencies, depend on the mesh.", "Tunnelling between branches is in the conductivity, and is left out of the shares of the heat and of the medians. Tunnelling isn't calculated again for any figure in grains, with one isotope or without four-phonon scattering.", "The grains' walls are taken to scatter every phonon.", "The heat capacity and the diffusivity too are the vibrations' alone.", "The supercells' electrons are smeared by 0.2 eV, which weakens any anomaly that comes from the Fermi surface.", "Wavevectors q are in the reciprocal axes of the conventional cell.", "The values leave out spin–orbit coupling.", "The remaining notes are on the crystal's structure and ground state.", "A real form can lie above another if it is made at high pressure or temperature. DFT can also misrank two forms, as r²SCAN puts rutile above anatase, and hcp Co above bcc.", "r²SCAN can give a metal moments that are too large, or that the real one lacks, and can choose the wrong order.", "r²SCAN's large moments on Mn made several metals' volumes over 5% too large in our tests."], "values": {"conductivity_W_per_m_K": 6.7, "conductivity_by_axis_W_per_m_K": {"a": 6.9, "b": 6.9, "c": 6.5}, "isotopically_pure_conductivity_W_per_m_K": 6.8, "conductivity_in_100_nm_grains_W_per_m_K": 5.3, "lattice_thermal_diffusivity_mm2_per_s": 2.5, "isochoric_heat_capacity_MJ_per_m3_K": 2.68, "heat_carriers": {"median_free_path_nm": 12, "median_speed_km_per_s": 2.1, "median_lifetime_ps": 5.8, "percent_of_heat_capacity_that_carries_half_the_heat": 4.2}, "frequency_below_which_heat_is_carried_cm-1": {"50%": 76, "90%": 194}, "percent_of_heat_by_frequency_cm-1": {"0 to 25": 10, "25 to 50": 20, "50 to 75": 19, "75 to 100": 15, "100 to 125": 2, "125 to 150": 5, "150 to 175": 11, "175 to 200": 10, "200 to 225": 6, "over 225": 3}, "percent_of_heat_by_branch": {"1": 26, "2": 17, "3": 23, "4": 2, "5": 4, "6": 7, "7 to 12": 22}, "modes_that_carry_the_most_heat": [{"branch": 3, "at": "q = (1/15, 0, 0)", "equivalent_wavevectors": 4, "frequency_cm-1": 23, "speed_km_per_s": 4.0, "lifetime_ps": 86, "percent_of_heat": 3.3}, {"branch": 3, "at": "q = (1/15, 0, 1/15)", "equivalent_wavevectors": 8, "frequency_cm-1": 37, "speed_km_per_s": 4.4, "lifetime_ps": 24, "percent_of_heat": 1.9}, {"branch": 3, "at": "q = (0, 0, 1/15)", "equivalent_wavevectors": 2, "frequency_cm-1": 23, "speed_km_per_s": 4.1, "lifetime_ps": 70, "percent_of_heat": 1.3}, {"branch": 1, "at": "q = (1/15, 0, 1/15)", "equivalent_wavevectors": 8, "frequency_cm-1": 17, "speed_km_per_s": 2.1, "lifetime_ps": 71, "percent_of_heat": 1.3}, {"branch": 3, "at": "q = (1/15, 1/15, 1/15)", "equivalent_wavevectors": 8, "frequency_cm-1": 48, "speed_km_per_s": 4.5, "lifetime_ps": 15, "percent_of_heat": 1.1}, {"branch": 1, "at": "q = (1/15, 0, 0)", "equivalent_wavevectors": 4, "frequency_cm-1": 18, "speed_km_per_s": 3.0, "lifetime_ps": 49, "percent_of_heat": 1.1}, {"branch": 3, "at": "q = (2/15, 1/15, 1/15)", "equivalent_wavevectors": 16, "frequency_cm-1": 64, "speed_km_per_s": 4.0, "lifetime_ps": 10, "percent_of_heat": 1.1}, {"branch": 2, "at": "q = (1/15, 0, 1/15)", "equivalent_wavevectors": 8, "frequency_cm-1": 25, "speed_km_per_s": 3.0, "lifetime_ps": 26, "percent_of_heat": 1.0}], "heat_capacity_weighted_anharmonic_linewidth_percent_of_frequency": 1.3, "cubic_forces_at_classical_thermal_displacements_percent_of_harmonic": 16, "four_phonon_percent_of_heat_carrying_phonons_scattering": 6, "tunnelling_percent_of_conductivity": 3}, "structure": {"cell": {"a": 3.807, "c": 4.022}, "sites": [["Mn", "1a", 0, 0, 0], ["Mn", "2g", 0, 0.5, 0.482], ["Pt", "1b", 0.5, 0.5, 0]], "relaxed_in": "r²SCAN", "starting_structure": "a measured one from the Crystallography Open Database"}, "ground_state": {"method": "r²SCAN", "program": "dft", "energy_above_hull_meV_per_atom": 12, "magnetic_order": "antiferromagnetic"}, "notes_on_the_results": {"notes": ["The conductivity would be 7% higher without four-phonon scattering, and 4% lower in the relaxation-time approximation.", "Our own correction for the longest sound waves, which phono3py's mesh samples poorly, gives 6% of the conductivity.", "A separate calculation of its harmonic spectrum, by frozen waves, found no imaginary mode at its own wavevectors.", "The remaining notes are on the crystal's structure and ground state.", "The crystal's relaxation began in space group Pm-3m with 4 atoms in the primitive cell, and didn't keep that symmetry.", "The crystal lies 12 meV per atom above another structure of this formula, one built by analogy with a form of Ni₃Pt, in space group I4/mmm."]}, "run_times": {"this_property": ["Drawing of randomly displaced supercells: 1 s on 4 vCPUs (AMD EPYC).", "r²SCAN single point, 94 runs (spin-polarised): from 26 s (24 atoms, 45 k-points) to 2.3 min (40 atoms, 4×4×4 k-mesh) on 16 vCPUs, summing to 95 min.", "phono3py and FourPhonon, phonon Boltzmann transport with three-phonon scattering and randomly sampled four-phonon processes, after a fit of force constants to given forces (4 atoms, 3,375 three-phonon q-points): 4.2 min on 16 vCPUs (AMD EPYC).", "Together these used 26 vCPU-hours."]}}